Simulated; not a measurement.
{"formula": "La2Cu3AgAs4", "space_group": "P-4m2", "property": "plasma frequency and Fermi velocity", "method": {"name": "r²SCAN", "program": "The DFT code and BoltzTraP2 26.3.1", "known_error": "In our tests on 28 metals, its plasma frequencies missed the measured ones by 13% in the median and were mostly too high, most of all in the magnets Fe and FeSn, at 1.7 and 2.6 times the measured."}, "notes": ["BoltzTraP2 interpolated the bands from 660 irreducible k-points. The sums over the Fermi surface are at 300 K, without spin–orbit coupling. The plasma frequency is Drude's, unscreened. All electrons are taken to have one mean free path λ, which isn't calculated. Correlations that make electrons heavier are left out."], "values": {"plasma_frequency_eV": 3.8, "rms_fermi_velocity_1e5_m_per_s": 8.68, "resistivity_times_mean_free_path_1e-16_ohm_m2": 32.2, "lowest_plasma_frequency_eV": 0.78, "highest_plasma_frequency_eV": 4.62, "resistivity_times_mean_free_path_along_best_axis_1e-16_ohm_m2": 22.0, "resistivity_times_mean_free_path_along_worst_axis_1e-16_ohm_m2": 415}, "structure": {"cell": {"a": 4.419, "c": 9.885}, "sites": [["La", "2g", 0, 0.5, 0.2617], ["Cu", "1a", 0, 0, 0], ["Cu", "2g", 0, 0.5, 0.6131], ["Ag", "1b", 0.5, 0.5, 0], ["As", "1c", 0.5, 0.5, 0.5], ["As", "1d", 0, 0, 0.5], ["As", "2g", 0, 0.5, 0.8541]], "relaxed_in": "r²SCAN", "starting_structure": "a calculated one from the Alexandria database"}, "ground_state": {"method": "r²SCAN", "program": "dft", "energy_above_hull_meV_per_atom": 78, "magnetic_order": "none"}, "notes_on_the_results": {"notes": ["The plasma frequency is 4.62 eV in the ab plane and 0.78 along c, with a root mean square of 3.80. On their own k-mesh, these sums have 0.14 states per eV and atom at the Fermi level.", "The resistivity times λ is 22.0 × 10⁻¹⁶ Ω m² in the ab plane and 415 along c, with a harmonic mean of 32.2."]}, "run_times": {"this_property": ["r²SCAN single point with band energies (10 atoms, 256 k-points, bands at 50 k-points): 40 s on 4 vCPUs (Intel Xeon).", "r²SCAN single point with band energies, 6 runs (10 atoms, 256 k-points): from 14 s (bands at 126 k-points) to 58 s (bands at 320 k-points) on 16 vCPUs (Intel Xeon), summing to 3.9 min.", "BoltzTraP2, band interpolation and Boltzmann transport, 4 runs (10 atoms): from 4 s (5 bands, 50 irreducible k-points) to 5 s (6 bands, 660 irreducible k-points) on 4 vCPUs (AMD EPYC), summing to 19 s.", "Together these used 67 vCPU-minutes."]}}